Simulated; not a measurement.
{"formula": "C5H6N2O4", "space_group": "C2/c", "property": "band gap under pressure", "method": {"name": "r²SCAN+rVV10, from cells of slightly less and more volume with the shape and atoms relaxed, at 0 K", "program": "dft", "known_error": "In our tests of r²SCAN on nine mostly stiff crystals without moments, the gap's dE/d ln V was on average 1.0 eV from the measured one and its dE/dP 7 meV per GPa, though a soft crystal's error per GPa can be many times that."}, "notes": ["Its molecules, chains or layers are only weakly bound to one another, so the modulus, and any slope per GPa, is rough.", "The remaining notes are on the crystal's structure and ground state.", "In a crystal of molecules, the gap in r²SCAN+rVV10 was typically 35 to 45% narrower than by G₀W₀ in our tests."], "caution": "Some of these results are doubtful; see the notes after them.", "structure": {"cell": {"a": 11.194, "b": 5.846, "c": 9.789, "beta": 105.45}, "sites": [["C", "4e", 0, 0.1409, 0.25], ["C", "8f", 0.0252, 0.0754, 0.8302], ["C", "8f", 0.0653, 0.3551, 0.2398], ["H", "8f", 0.0371, 0.1221, 0.6067], ["H", "8f", 0.1224, 0.115, 0.8744], ["H", "8f", 0.0806, 0.4119, 0.1408], ["O", "8f", 0.1485, 0.4056, 0.4811], ["O", "8f", 0.2523, 0.4722, 0.8378], ["N", "8f", 0.1626, 0.4348, 0.3624]], "relaxed_in": "r²SCAN+rVV10", "starting_structure": "a measured one from the Crystallography Open Database"}, "values": {"gap_slope_with_pressure_meV_per_GPa": null, "gap_slope_with_log_volume_eV": null, "least_direct_gap_slope_with_log_volume_eV": 0.39, "hydrostatic_bulk_modulus_GPa": 14.9}, "ground_state": {"method": "r²SCAN+rVV10", "program": "dft", "energy_above_hull_meV_per_atom": 679, "band_gap_eV": 3.62, "magnetic_order": "none"}, "notes_on_the_results": {"notes": ["With 2% less and more volume (steps of 0.02 in ln V), and the shape and atoms relaxed, the pressure changes by +0.32 and −0.28 GPa, which is a bulk modulus of 14.9 GPa. Each 1% of volume changes a by 0.18%, b by 0.32% and c by 0.44%, and the angles too.", "The r²SCAN+rVV10 gap changes by −21 meV when squeezed and by +10 meV when stretched. Those make no single slope, as the bottom of the conduction bands moves to another k-point when stretched. The squeezed side alone gives a dE/d ln V of 1.07 eV and the stretched side 0.50, and neither counts as a result.", "The least direct gap changes by −8 meV when squeezed and by +8 meV when stretched, so its dE/d ln V is 0.39 eV and its dE/dP is −26.4 meV per GPa.", "A slope of under 1 eV in the volume is within the method's error, so even its sign is unsure.", "The remaining notes are on the crystal's structure and ground state.", "Its volume ends 9% smaller than in the measured structure from which it began. The calculation leaves out thermal and zero-point expansion.", "Another structure of this formula, a measured one (COD 2014996) in space group Pnma, made of separate C₅H₆O₄N₂ molecules whose atoms are bonded differently, lies 516 meV per atom below the crystal."]}, "run_times": {"this_property": ["r²SCAN+rVV10 relaxation in a fixed cell, 9 runs (34 atoms, 144 k-points): from 7 s (2 steps) to 37 s (7 steps) on 16 vCPUs, summing to 3.2 min.", "r²SCAN+rVV10 single point with band energies, 3 runs (34 atoms, 30 k-points, bands at 43 k-points): 9 to 10 s each on 16 vCPUs (Intel Xeon), summing to 29 s.", "Together these used 59 vCPU-minutes."]}}